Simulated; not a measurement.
{"formula": "Cr2NiRh6", "space_group": "C2/m", "property": "magnetic ordering temperature, exchange couplings and magnons", "method": {"name": "r²SCAN linear response, with a classical Monte Carlo", "program": "The DFT code and UppASD 6.0.2"}, "notes": ["The spins are turned slightly, with all the electrons free to relax, and the energy is mapped on E = −Σ J e·e over pairs of unit vectors, so a positive J favours parallel spins.", "The Curie–Weiss temperature is much rougher than an ordering temperature, and can have the wrong sign where couplings compete.", "A coupling's neighbours are the number of such pairs that an atom of its first site has, on average.", "An element's sites are numbered as they come in the structure.", "The remaining notes are on the crystal's structure and ground state.", "r²SCAN puts the magnetic metals Cr, Fe and Co too low in energy beside many of their compounds, so one that has been made can seem unstable, most of all where that element is among its competing phases.", "r²SCAN can give a metal moments that are too large, or that the real one lacks, and can choose the wrong order."], "caution": "Some of these results are doubtful; see the notes after them.", "values": {"curie_temperature_K": 378, "mean_field_temperature_K": 427, "curie_weiss_temperature_K": 427, "model_keeps_the_order": true, "magnon_bandwidth_meV": 143, "mean_spins_by_hirshfeld_partitioning_μB": {"Cr": 2.71}, "chief_couplings": [{"pair": "Cr–Cr", "distance_Å": 3.74, "neighbours": 1, "J_meV": -1.1}, {"pair": "Cr–Cr", "distance_Å": 3.79, "neighbours": 2, "J_meV": 2.1}, {"pair": "Cr–Cr", "distance_Å": 4.54, "neighbours": 2, "J_meV": -6.2}, {"pair": "Cr–Cr", "distance_Å": 4.59, "neighbours": 4, "J_meV": -4.4}, {"pair": "Cr–Cr", "distance_Å": 5.33, "neighbours": 2, "J_meV": 14.2}, {"pair": "Cr–Cr", "distance_Å": 7.03, "neighbours": 2, "J_meV": 3.7}, {"pair": "Cr–Cr", "distance_Å": 7.03, "neighbours": 2, "J_meV": 1.7}, {"pair": "Cr–Cr", "distance_Å": 7.03, "neighbours": 2, "J_meV": 0.4}, {"pair": "Cr–Cr", "distance_Å": 7.11, "neighbours": 2, "J_meV": 12.5}, {"pair": "Cr–Cr", "distance_Å": 7.11, "neighbours": 2, "J_meV": 8.8}, {"pair": "Cr–Cr", "distance_Å": 9.68, "neighbours": 2, "J_meV": 4.2}]}, "structure": {"cell": {"a": 8.35, "b": 3.794, "c": 7.952, "beta": 107.45}, "sites": [["Cr", "4i", 0.3338, 0, 0.7812], ["Ni", "2a", 0, 0, 0], ["Rh", "4i", 0.0009, 0, 0.3299], ["Rh", "4i", 0.3322, 0, 0.4429], ["Rh", "4i", 0.3355, 0, 0.1065]], "relaxed_in": "r²SCAN", "starting_structure": "a calculated one from the Alexandria database"}, "ground_state": {"method": "r²SCAN", "program": "dft", "energy_above_hull_meV_per_atom": 64, "magnetic_order": "ferrimagnetic"}, "notes_on_the_results": {"notes": ["In this calculation it is a metal. The moments on Ni (0.74 μB), Rh1 (0.44 μB), Rh2 (0.41 μB) and Rh3 (0.48 μB) count as induced, and not as spins. Induced moments are by Hirshfeld's partitioning. The spins of Cr are given the atoms' own moments, by Hirshfeld's partitioning, since the DFT code's figure for the moment that turns with each is much smaller, or of the other sign. The magnons depend on that choice, and are rough.", "All of one atom's couplings add up to: Cr +110 meV. The model fades them out between 12 and 24 Å, and each sum is of the faded ones, though the chief couplings are given whole. Couplings that aren't listed change these sums markedly.", "In the model this order is stable against every small turn, so no spiral, canting or other order lies lower.", "Couplings that oppose this order cancel 37% of those that favour it. The Monte Carlo's figure is sensitive to errors in that share.", "The magnons are from linear spin-wave theory without anisotropy, and the stiffness D of ħω = Dq² is 2390 meV Å², the geometric mean of three principal values that run from 1600 to 3000. That is an exchange stiffness A of 16 pJ/m. The stiffness is for the crystal's own net moment, which is 0.37 times the sum of the model's spins. With the two so far apart, neither stiffness is given as a value. The higher magnons would be broadened by the electrons' spin flips.", "The response is on a k-mesh of 800 points, with a smearing of 0.1 eV.", "A metal's distant couplings converge slowly. In our test on 142 metals of up to 16 atoms, by the force theorem, a k-mesh 1.5 times as fine, with the couplings faded out by 36 Å, changed the mean-field temperature by a median 1%. It changed those stiffnesses and magnon speeds that we would give as values by a median 3%, and one in ten by over 14%, and it reversed the order's stability against small turns in 9 of the metals."]}, "run_times": {"this_property": ["r²SCAN single point (9 atoms, 128 k-points, spin-polarised, light settings): 19 s on 4 vCPUs (Intel Xeon).", "r²SCAN single point with exchange couplings (9 atoms, 800 k-points, spin-polarised): 15 min on 16 vCPUs (Intel Xeon).", "UppASD, classical Heisenberg Monte Carlo temperature scan with the model's ground state and spin waves (2 spins and 947 couplings per cell, supercells of some thousands of spins): 8.5 min on 2 vCPUs (AMD EPYC).", "Together these used 4.4 vCPU-hours."]}}